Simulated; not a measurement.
{"formula": "Mg2Rh", "space_group": "P-62m", "property": "optical response and colour of a metal", "method": {"name": "r²SCAN", "program": "dft", "known_error": "In our tests on 21 metals, its reflectance near 633 nm missed the measured one by 4 percentage points in the median, but by 19 to 28 in copper, TiN and AuAl₂, and in an earlier test by 38 in VN."}, "notes": ["The spectrum is that of independent particles, without local fields or spin–orbit coupling. The free electrons' damping isn't calculated, but taken as 0.1 eV. The transitions between bands are smeared by 0.1 eV, and their lifetimes, which would smooth peaks and dips, are left out.", "A reflectance is a flat surface's at normal incidence, and the colour is that of its mirror reflection in daylight. They and ε are means over polarisations. The film is free-standing and has that mean ε, and the sunlight is AM1.5G. The sphere is far smaller than the wavelength, and a value for a range is a mean over photon energy. The dip is the lowest clear local minimum from 390 to 750 nm, and its place is only rough.", "The lowest plasmon is taken as the first energy at which ε₁ rises through zero with an ε₂ under 2, or under 5 if that zero is sharp. The strongest peak of energy loss can lie far higher. Over 8 eV ε₁ often grazes zero, so the plasmon can be many eV wide, and another zero could have counted. Its energy hasn't been tested against measurement."], "caution": "The crystal's structure or ground state is in some doubt; see the notes after the results.", "structure": {"cell": {"a": 7.451, "c": 3.141}, "sites": [["Mg", "3f", 0.3874, 0, 0], ["Mg", "3g", 0.7202, 0, 0.5], ["Rh", "1a", 0, 0, 0], ["Rh", "2d", "1/3", "2/3", 0.5]], "relaxed_in": "r²SCAN", "starting_structure": "a calculated one from the Alexandria database"}, "values": {"unscreened_plasma_energy_of_free_electrons_eV": 5.32, "least_unscreened_plasma_energy_over_polarisations_eV": 4.42, "polarisation_of_plasmon_and_onset": "across c", "lowest_plasmon_eV": 12.82, "interband_onset_eV": null, "reflectance_percent": {"450 nm": 55, "550 nm": 56, "633 nm": 58, "650 nm": 58}, "permittivity_at_633_nm": {"ε1": -4.0, "ε2": 19}, "dip_in_reflectance": {"wavelength_nm": 390, "reflectance_percent": 52}, "interband_ε2": {"0.5 eV": 22, "0.75 eV": 23, "1 eV": 24, "1.25 eV": 20, "1.5 eV": 20, "2 eV": 18, "3 eV": 12, "5 eV": 3.5}, "plasmonic_quality_−ε1/ε2_at_633_nm": 0.21, "colour_CIELAB": {"L*": 80, "a*": 1, "b*": 2, "C*": 2}, "sunlight_absorbed_by_an_opaque_piece_percent": 39, "daylight_through_a_10_nm_film_percent": 27, "width_of_hyperbolic_range_eV": 0.0, "absorption_of_a_small_sphere_in_water_um2_per_um3": {"400 to 700 nm": 17, "700 to 1350 nm": 5.9}, "mean_interband_ε2_from_800_to_2500_nm": 22}, "ground_state": {"method": "r²SCAN", "program": "dft", "energy_above_hull_meV_per_atom": 54, "magnetic_order": "none"}, "notes_on_the_results": {"notes": ["The free electrons' plasma energy is 5.32 eV (5.7 across c and 4.4 along c). The plasmon is given for light polarised across c, where the crystal conducts best. With the transitions between bands, the lowest plasmon lies at 12.82 eV, where that polarisation's ε₁ rises through zero and ε₂, with the free electrons' part, is 1.1.", "For light polarised across c, the ε₂ of the transitions between bands is already over 1 at 0.3 eV, the lowest energy that is looked at, so no onset is given. A clear window, in which it stays under 1 just above the plasmon, is looked for only where the plasmon lies under 5 eV.", "At 633 nm, by axis, ε is −8.8 + 19i across c and 5.6 + 17i along c. Depending on the polarisation, it reflects 63% across c and 47% along c, a contrast of 16 points.", "The absorption of a small sphere of it in water has no strong, clear peak between 0.5 and 5 eV, but rises to 150 μm² per μm³ by 5 eV. The sphere's plasmon needs ε₁ near −3.5 and a small ε₂.", "From 0.94 eV to 2.80 eV, ε₁ is negative for one polarisation and positive for another. But to count as hyperbolic it has to be larger in size than ε₂ in both, and no such range is 0.05 eV wide. Within that stretch it comes nearest at 1.86 eV, where ε is −8.2 + 21i across c and 6.2 + 16i along c.", "The remaining notes are on the crystal's structure and ground state.", "The crystal lies 54 meV per atom above another structure of this formula, one from the Materials Project in space group I4/mmm."]}, "run_times": {"this_property": ["r²SCAN single point with independent-particle optics (9 atoms, 504 k-points, 119 bands, k·p interpolation between the k-points): 2.1 min on 4 vCPUs (Intel Xeon)."]}}